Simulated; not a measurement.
{"formula": "MgIn4Bi2", "space_group": "Cmmm", "property": "Bader charges", "method": {"name": "r²SCAN+rVV10, with Bader's analysis of the density", "program": "our DFT code", "known_error": "In our tests on over 100 crystals, our DFT code's and VASP's mean charges of an element differed by 0.01 e in the median, and by about 0.3 e at most, in perchlorates, where our DFT code's match a calculation with all the electrons."}, "notes": ["Sites are numbered by element in the order of the structure's list, and are given only where an element's atoms differ by 0.05 e or more.", "A Bader charge is not an oxidation state: in a salt it's usually smaller, and in an alloy it also counts how the atoms share the space.", "Our own script averages the atoms' charges, and gives any maximum of the density on a bond between two like atoms of a non-metal or metalloid to those atoms.", "Electrons between the atoms, as in an electride, count as an atom's unless the density has a maximum there.", "The values leave out spin–orbit coupling."], "structure": {"cell": {"a": 8.726, "b": 10.257, "c": 4.383}, "sites": [["Mg", "2a", 0, 0, 0], ["In", "4e", 0.25, 0.25, 0], ["In", "4j", 0, 0.2693, 0.5], ["Bi", "4h", 0.2499, 0, 0.5]], "relaxed_in": "r²SCAN+rVV10", "starting_structure": "a calculated one from the Alexandria database"}, "values": {"mean_charges_e": {"Mg": 1.49, "In": -0.01, "Bi": -0.72}, "charges_of_unlike_sites_e": {"In1": -0.05, "In2": 0.03}, "mean_basin_volumes_Å3": {"Mg": 8.2, "In": 27.5, "Bi": 38.9}}, "ground_state": {"method": "r²SCAN+rVV10", "program": "our DFT code", "energy_above_hull_meV_per_atom": 85, "magnetic_order": "none"}, "run_times": {"this_property": ["Our DFT code, r²SCAN+rVV10 single point with Bader charges (7 atoms, 432 k-points): 28 s on 4 vCPUs (AMD EPYC)."]}}